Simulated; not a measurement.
{"formula": "LaAs2", "space_group": "Cc", "property": "point defect", "of": {"defect": "interstitial H"}, "method": {"name": "r²SCAN supercell at one k-point, searched from several starting structures in PBEsol, corrected for its size, and set against HSE06's band edges", "program": "VASP 6.6.1, with our DFT code for the band edges and the permittivity, and pydefect 0.10.1 for the correction", "known_error": "Hydrogen's levels were 0.07 eV from measured ones on average in eight semiconductors; formation energies were 0.5 eV off for Schottky and Frenkel pairs, nearly all in halides, and a like calculation of neutral oxygen vacancies was 0.8 eV off."}, "notes": ["Charges from +1 to −1 were calculated, in a supercell of 48 atoms whose images lie 9.8 Å apart. There, at one mean-value k-point, away from Γ, VASP relaxed 13 defect structures with PBEsol, and then, with r²SCAN, the best at each charge that the defect held. A relaxation stops, often at its first step in the second functional, once it is predicted to gain under 4 meV more in the first or 8 meV in the second, and that gain is counted. One that runs out of steps may have up to 50 meV left. The size correction (after Kumagai and Oba) uses a static permittivity of 25 to 26 by axis.", "H₂ is taken as no richer than at 1000 K and 1 bar, and all else is at 0 K.", "Only its likeliest places were calculated, so a lower one may have been missed. Only the nearest neighbours are listed, so longer bonds may be left out."], "caution": "Some of these results are doubtful; see the notes after them.", "values": {"host_band_gap_eV": 1.05, "stable_charges": [1, -1], "transition_levels": [{"charges": "+1/-1", "above_valence_band_eV": 0.86, "below_conduction_band_eV": 0.19}], "formation_energy_with_fermi_level_at_valence_band_top_eV": {"+1": 0.69, "-1": 2.41}, "formation_energy_with_fermi_level_in_mid_gap_eV": 1.21, "growth_for_these_energies": {"favours_the_defect": "most", "chemical_potentials_from_elements_at_0_K_eV": {"H": -0.71}, "in_equilibrium_with": ["H₂ gas at 1000 K and 1 bar"]}}, "structure": {"cell": {"a": 12.981, "b": 14.556, "c": 9.155, "beta": 134.81}, "sites": [["La", "4a", 0, 0.0405, 0], ["La", "4a", 0.1048, 0.4584, 0.304], ["La", "4a", 0.1833, 0.2218, 0.6023], ["La", "4a", 0.3898, 0.1973, 0.2067], ["As", "4a", 0.0803, 0.1286, 0.7864], ["As", "4a", 0.2029, 0.3772, 0.0967], ["As", "4a", 0.2926, 0.1274, 0.4276], ["As", "4a", 0.3136, 0.0256, 0.6752], ["As", "4a", 0.3201, 0.3735, 0.9687], ["As", "4a", 0.3947, 0.3725, 0.6937], ["As", "4a", 0.479, 0.1188, 0.9879], ["As", "4a", 0.4858, 0.2477, 0.6289]], "relaxed_in": "r²SCAN", "starting_structure": "a measured one from the Crystallography Open Database"}, "ground_state": {"method": "r²SCAN", "program": "our DFT code", "energy_above_hull_meV_per_atom": 0, "magnetic_order": "none"}, "notes_on_the_results": {"notes": ["Aligned by the mean electrostatic potential, HSE06's valence-band top lies 0.16 eV below r²SCAN's, and its conduction-band bottom 0.09 eV above r²SCAN's, whose gap is 0.80 eV with the supercell's settings. Unless it is said below, a deep level stays put while those edges move, so its depth changes by that edge's shift.", "The level (+1/−1) takes more than one electron at once (negative U), and there the charge 0 lies 0.18 eV higher by a hydrogen-like estimate.", "At a charge of +1, it has 1 As at 1.55 Å. At a charge of −1, it has 1 As at 1.62 Å.", "Much of the conduction-band bottom lies on La, whose 4f levels r²SCAN misplaces, so the defect's levels are less sure than usual.", "Another form of this crystal is 1 meV per atom lower, so this one may be unstable to a distortion that this supercell can't hold.", "The remaining notes are on the crystal's structure and ground state.", "At its size, the gap in r²SCAN is typically 20 to 40% too narrow, by our tests, and can be under half the real one."]}, "run_times": {"this_property": ["Our DFT code, r²SCAN single point (24 atoms, 16 k-points): 32 s on 4 vCPUs (Intel Xeon).", "Our DFT code, HSE06 single point with band energies (24 atoms, 3×3×3 k-mesh, bands at 3 k-points): 11 min on 32 vCPUs (Intel Xeon).", "Our DFT code, r²SCAN single point with band energies (24 atoms, 36 k-points, bands at 4 k-points): 29 s on 16 vCPUs (Intel Xeon).", "Our DFT code, r²SCAN DFPT Γ-point phonons, permittivity and Born charges with their ground state (24 atoms, 48 k-points, further k-points of its own for the field's response): 14 min on 16 vCPUs (Intel Xeon).", "pydefect, finite-size charge corrections, 13 runs: 2 to 3 s each on 4 vCPUs (Intel Xeon), summing to 28 s.", "Its runs, timed or not, include those on the perfect crystal, and any on an element, but not those behind its hull of competing phases."]}}